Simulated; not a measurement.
{"material": "SnS on WSi₂N₄", "family": "stacked monolayers of unlike semiconductors", "design": {"first": "WSi2N4", "second": "SnS"}, "what": "The band offsets of one monolayer on another. The barrier for an electron is the second sheet's conduction edge less the first's, and for a hole the first's valence edge less the second's. Where a sheet's two faces are of different elements, the one named last faces the other sheet. A polar sheet's free structure may be given either way up. No sheet's stability was tested. Structures are Cartesian, in Å.", "method": "Each free sheet is relaxed in r²SCAN+rVV10 within its structure type, after a rough relaxation in PBEsol. Its band edges against the vacuum are HSE06's, with r²SCAN's shift by spin–orbit coupling. A slightly strained common cell, relaxed in r²SCAN+rVV10, adds the dipole that joining makes. It stands for a twisted or incommensurate stack, on which the spacing and binding depend. The sheets' mixing of states and screening of each other are left out, as are excitons, and an alloy is one ordered cell. All is in VASP, without spin polarisation.", "check_against_measurements": {"summary": "No barrier for electrons was scored against a measurement in this family. Five between dichalcogenides of Mo, W or Pt were missed by 0.07 eV on average (Baranowski 2017, Li 2021, Catanzaro 2023, Zhao 2024, Zhang 2025). The one that was found for another sheet, from MoS₂ into BN, is converted from two measurements for holes that disagree (Xing 2020, Huberich 2026), and the calculation is 1.3 eV under their mean. The barrier for holes failed its check, mostly through doubtful measurements that it missed by up to 2.8 eV, as from WSe₂ into SnS₂ (Zribi 2019). It was 0.4 to 0.5 eV too small into BN from three dichalcogenides (Ulstrup 2019, Sushko 2020, Magorrian 2022), and 0.4 too large from MoSe₂ into PbI₂ (Xiao 2020). From WS₂ into GaS it is 0.97 eV, against 0.58 for stoichiometric GaS and 0.92 for a sulphur-poor film (Lu 2021). The least change below is a guess from those misses. No binding energy was checked.", "properties": {"barrier for electrons": {"bar": "unchecked", "least_change_taken_as_resolved": "0.6 eV"}}, "failed": {"barrier for holes": "an error in a change of 1.12 eV, against a bar of 0.35 and 1.07 for predicting no change, mostly through three doubtful measurements among nine"}}, "caution": "Some of these results are doubtful; see the notes after them.", "first": {"name": "WSi2N4", "formula": "WSi2N4", "structure_type": "seven planes, like MoSi₂N₄", "edges_against_the_facing_vacuum_eV": {"r2SCAN": {"valence": -5.199, "conduction": -2.913}, "HSE06": {"valence": -5.583, "conduction": -2.824}, "HSE06_with_spin_orbit_shift": {"valence": -5.598, "conduction": -2.868}}, "edges_in_this_cell's_zone": ["Γ", "K"], "gap_eV": 2.73, "least_direct_gap_eV": 2.76, "vacuum_rise_from_far_to_facing_side_eV": 0.0, "before_relaxing": {"symbols": ["N", "Si", "N", "W", "N", "Si", "N"], "cell": [[2.9484, 0.0, 0.0], [-1.4742, 2.553389, 0.0], [0.0, 0.0, 21.318539]], "positions": [[1.4742, 0.85113, 7.0], [0.0, 1.70226, 7.643982], [0.0, 1.70226, 9.463982], [0.0, 0.0, 10.659269], [0.0, 1.70226, 11.854557], [0.0, 1.70226, 13.674557], [1.4742, 0.85113, 14.318539]]}, "relaxed": {"symbols": ["N", "Si", "N", "W", "N", "Si", "N"], "cell": [[2.895136, 0.0, 0.0], [-1.447568, 2.507261, 0.0], [0.0, 0.0, 20.969224]], "positions": [[1.447568, 0.835754, 7.0], [0.0, 1.671507, 7.492922], [0.0, 1.671507, 9.227917], [0.0, -0.0, 10.484612], [0.0, 1.671507, 11.741307], [0.0, 1.671507, 13.476302], [1.447568, 0.835754, 13.969224]]}}, "second": {"name": "SnS", "formula": "SnS", "structure_type": "puckered, like black phosphorus", "edges_against_the_facing_vacuum_eV": {"r2SCAN": {"valence": -4.925, "conduction": -3.03}, "HSE06": {"valence": -5.128, "conduction": -2.912}, "HSE06_with_spin_orbit_shift": {"valence": -5.123, "conduction": -2.997}}, "edges_in_this_cell's_zone": ["0.56 Å⁻¹ from Γ", "0.66 Å⁻¹ from Γ"], "gap_eV": 2.126, "least_direct_gap_eV": 2.324, "vacuum_rise_from_far_to_facing_side_eV": -0.0, "before_relaxing": {"symbols": ["Sn", "S", "Sn", "S"], "cell": [[4.026, 0.0, 0.0], [0.0, 4.4408, 0.0], [0.0, 0.0, 16.5864]], "positions": [[0.0, 0.177632, 9.5864], [2.013, 2.042768, 9.5864], [2.013, 2.398032, 7.0], [0.0, -0.177632, 7.0]]}, "relaxed": {"symbols": ["Sn", "S", "Sn", "S"], "cell": [[3.966142, 0.0, 0.0], [0.0, 4.347258, 0.0], [0.0, 0.0, 16.953471]], "positions": [[0.0, 0.215361, 9.953471], [1.983071, 1.958268, 9.53263], [1.983071, 2.38899, 7.0], [0.0, 4.131897, 7.420841]]}}, "alignment": "type II, with electrons in WSi₂N₄ and holes in SnS, 2.03 eV apart", "barriers_from_first_into_second_eV": {"electron": 0.097, "hole": -0.702}, "stack": {"principal_strains": [[0.0276, 0.0005], [-0.0005, -0.0255]], "spacing_A": 3.424, "rigid_binding_meV_per_A2": 17.82, "rise_of_second_sheet_by_the_dipole_eV": 0.226, "before_relaxing": {"symbols": ["N", "Si", "N", "W", "N", "Si", "N", "N", "Si", "N", "W", "N", "Si", "N", "N", "Si", "N", "W", "N", "Si", "N", "N", "Si", "N", "W", "N", "Si", "N", "N", "Si", "N", "W", "N", "Si", "N", "N", "Si", "N", "W", "N", "Si", "N", "N", "Si", "N", "W", "N", "Si", "N", "N", "Si", "N", "W", "N", "Si", "N", "N", "Si", "N", "W", "N", "Si", "N", "Sn", "S", "Sn", "S", "Sn", "S", "Sn", "S", "Sn", "S", "Sn", "S", "Sn", "S", "Sn", "S"], "cell": [[8.867246, 0.0, 0.0], [-4.609133, 7.575218, 0.0], [0.0, 0.0, 27.594695]], "positions": [[1.458373, 0.841691, 7.0], [-0.039002, 1.683381, 7.492922], [-0.039002, 1.683381, 9.227917], [0.0, 0.0, 10.484612], [-0.039002, 1.683381, 11.741307], [-0.039002, 1.683381, 13.476302], [1.458373, 0.841691, 13.969224], [-0.078005, 3.366764, 7.0], [-1.57538, 4.208454, 7.492922], [-1.57538, 4.208454, 9.227917], [-1.536378, 2.525073, 10.484612], [-1.57538, 4.208454, 11.741307], [-1.57538, 4.208454, 13.476302], [-0.078005, 3.366764, 13.969224], [-1.614382, 5.891837, 7.0], [-3.111758, 6.733527, 7.492922], [-3.111758, 6.733527, 9.227917], [-3.072755, 5.050145, 10.484612], [-3.111758, 6.733527, 11.741307], [-3.111758, 6.733527, 13.476302], [-1.614382, 5.891837, 13.969224], [4.414122, 0.841691, 7.0], [2.916746, 1.683381, 7.492922], [2.916746, 1.683381, 9.227917], [2.955749, 0.0, 10.484612], [2.916746, 1.683381, 11.741307], [2.916746, 1.683381, 13.476302], [4.414122, 0.841691, 13.969224], [2.877744, 3.366764, 7.0], [1.380369, 4.208454, 7.492922], [1.380369, 4.208454, 9.227917], [1.419371, 2.525073, 10.484612], [1.380369, 4.208454, 11.741307], [1.380369, 4.208454, 13.476302], [2.877744, 3.366764, 13.969224], [1.341366, 5.891837, 7.0], [-0.156009, 6.733527, 7.492922], [-0.156009, 6.733527, 9.227917], [-0.117007, 5.050145, 10.484612], [-0.156009, 6.733527, 11.741307], [-0.156009, 6.733527, 13.476302], [1.341366, 5.891837, 13.969224], [7.36987, 0.841691, 7.0], [5.872495, 1.683381, 7.492922], [5.872495, 1.683381, 9.227917], [5.911497, 0.0, 10.484612], [5.872495, 1.683381, 11.741307], [5.872495, 1.683381, 13.476302], [7.36987, 0.841691, 13.969224], [5.833493, 3.366764, 7.0], [4.336117, 4.208454, 7.492922], [4.336117, 4.208454, 9.227917], [4.375119, 2.525073, 10.484612], [4.336117, 4.208454, 11.741307], [4.336117, 4.208454, 13.476302], [5.833493, 3.366764, 13.969224], [4.297115, 5.891837, 7.0], [2.799739, 6.733527, 7.492922], [2.799739, 6.733527, 9.227917], [2.838742, 5.050145, 10.484612], [2.799739, 6.733527, 11.741307], [2.799739, 6.733527, 13.476302], [4.297115, 5.891837, 13.969224], [5.702679, 1.876168, 17.641224], [3.164548, 1.304539, 18.062065], [2.953603, 0.929266, 20.594695], [-0.824566, 6.03905, 20.173854], [2.333584, 3.769973, 17.641224], [-0.204547, 3.198343, 18.062065], [-0.415492, 2.823071, 20.594695], [0.415472, 0.357636, 20.173854], [4.46264, 7.557582, 17.641224], [1.924509, 6.985952, 18.062065], [1.713565, 6.61068, 20.594695], [2.544529, 4.145245, 20.173854], [-1.035511, 5.663777, 17.641224], [5.293604, 5.092148, 18.062065], [5.082659, 4.716875, 20.594695], [5.913623, 2.251441, 20.173854]]}, "relaxed": {"symbols": ["N", "Si", "N", "W", "N", "Si", "N", "N", "Si", "N", "W", "N", "Si", "N", "N", "Si", "N", "W", "N", "Si", "N", "N", "Si", "N", "W", "N", "Si", "N", "N", "Si", "N", "W", "N", "Si", "N", "N", "Si", "N", "W", "N", "Si", "N", "N", "Si", "N", "W", "N", "Si", "N", "N", "Si", "N", "W", "N", "Si", "N", "N", "Si", "N", "W", "N", "Si", "N", "Sn", "S", "Sn", "S", "Sn", "S", "Sn", "S", "Sn", "S", "Sn", "S", "Sn", "S", "Sn", "S"], "cell": [[8.867246, 0.0, 0.0], [-4.609133, 7.575218, 0.0], [0.0, 0.0, 27.327152]], "positions": [[1.446993, 0.848259, 7.000008], [-0.039708, 1.683979, 7.477901], [-0.032418, 1.679827, 9.216871], [0.0104, -0.005518, 10.46325], [-0.032353, 1.679994, 11.711528], [-0.039277, 1.684706, 13.4513], [1.449644, 0.848998, 13.92179], [-0.089332, 3.373284, 7.000004], [-1.576097, 4.208999, 7.477864], [-1.568626, 4.204741, 9.216439], [7.341695, 2.518732, 10.463412], [-1.567516, 4.204259, 11.707613], [-1.576511, 4.208463, 13.443918], [-0.088823, 3.374881, 13.926769], [-1.625692, 5.898398, 7.000042], [-3.112525, 6.734135, 7.477785], [-3.105298, 6.730019, 9.216344], [-3.062098, 5.044296, 10.462414], [-3.106257, 6.73, 11.708438], [-3.11503, 6.73542, 13.445168], [-1.630207, 5.8977, 13.916146], [4.402817, 0.848222, 7.000033], [2.915999, 1.683992, 7.477738], [2.923529, 1.679739, 9.216405], [2.966628, -0.006239, 10.462734], [2.92515, 1.678269, 11.708354], [2.917793, 1.681042, 13.445832], [4.40397, 0.84675, 13.929543], [2.866425, 3.373319, 7.0], [1.379675, 4.209043, 7.477795], [1.387085, 4.204776, 9.216525], [1.43021, 2.518962, 10.463398], [1.387561, 4.2047, 11.709568], [1.379944, 4.209143, 13.447385], [2.869342, 3.369379, 13.916712], [1.330035, 5.898405, 7.000042], [-0.156678, 6.734105, 7.477877], [-0.149219, 6.730027, 9.216703], [-0.105842, 5.044404, 10.462872], [-0.149225, 6.73009, 11.711186], [-0.156907, 6.733638, 13.450341], [1.329721, 5.896786, 13.926647], [7.35855, 0.848265, 7.000073], [5.871789, 1.683977, 7.477972], [5.879169, 1.67964, 9.216947], [5.922174, -0.00579, 10.464142], [5.879264, 1.679612, 11.711848], [5.872194, 1.685074, 13.451886], [7.359543, 0.847603, 13.927789], [5.822142, 3.373287, 7.000076], [4.335381, 4.209034, 7.477823], [4.342691, 4.204888, 9.216547], [4.386256, 2.519287, 10.463349], [4.343005, 4.20605, 11.709729], [4.336731, 4.210541, 13.447955], [5.822963, 3.376917, 13.921001], [4.285764, 5.898369, 7.000046], [2.799009, 6.73411, 7.47792], [2.806229, 6.730068, 9.216815], [2.849534, 5.044297, 10.463132], [2.806739, 6.729635, 11.711096], [2.797145, 6.73405, 13.449885], [4.284791, 5.899334, 13.929379], [5.709994, 1.883631, 17.344204], [3.156663, 1.295392, 17.76578], [2.957268, 0.937259, 20.326455], [-0.830927, 6.029512, 19.899062], [2.336209, 3.789244, 17.351828], [-0.214819, 3.180791, 17.775342], [-0.411071, 2.830922, 20.32689], [0.410709, 0.346065, 19.89311], [-4.401843, 7.569865, 17.344753], [1.919422, 6.97492, 17.771218], [1.718299, 6.618822, 20.327152], [2.538933, 4.135051, 19.898386], [-1.021357, 5.677695, 17.352407], [5.290561, 5.078331, 17.766151], [5.087536, 4.724522, 20.326203], [5.906277, 2.241101, 19.891743]]}}, "notes_on_the_results": {"warnings": ["One barrier is too near zero for this method to settle the type of alignment."]}, "run_times": ["r²SCAN+rVV10 relaxation of a free sheet in VASP, on 11×11 k-points (7 atoms): 219 s on 16 vCPUs (AMD EPYC).", "r²SCAN and HSE06 bands of a free sheet in VASP, on 18×18 k-points (7 atoms): 476 s on 16 vCPUs (Intel Xeon).", "r²SCAN bands of a free sheet with spin–orbit coupling in VASP, on 36×36 k-points, 2 runs (4 to 7 atoms): 925 to 2,094 s each on 16 vCPUs (AMD EPYC).", "r²SCAN+rVV10 relaxation of a free sheet in VASP, on 8×8 k-points (4 atoms): 1,563 s on 16 vCPUs (AMD EPYC).", "r²SCAN and HSE06 bands of a free sheet in VASP, on 12×12 k-points (4 atoms): 526 s on 16 vCPUs (AMD EPYC).", "r²SCAN+rVV10 search for the stack's spacing in VASP, on 3×3 k-points (79 atoms): 3,697 s on 16 vCPUs (Intel Xeon).", "r²SCAN+rVV10 relaxation of the stack in VASP, on 3×3 k-points (79 atoms): 2,319 s on 16 vCPUs (Intel Xeon).", "r²SCAN+rVV10 energy and dipole of the stack in VASP, on 3×3 k-points (79 atoms): 1,025 s on 16 vCPUs (AMD EPYC).", "r²SCAN+rVV10 energy and dipole of the stack's lower sheet in VASP, on 3×3 k-points (63 atoms): 650 s on 16 vCPUs (Intel Xeon).", "r²SCAN+rVV10 energy and dipole of the stack's upper sheet in VASP, on 3×3 k-points (16 atoms): 256 s on 16 vCPUs (AMD EPYC)."]}